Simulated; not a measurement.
{"step": "CH2CCHC(CH2)O* → CH2C(O)CHCCH* + H*", "face": "ScSi(010)", "about": "Part of a network of reactions for the thermal atomic layer deposition of ScSi on itself. The slab was cut from the crystal at rev-vdW-DF2's lattice (a = 3.975, b = 9.870, c = 3.658 Å), and is 7.6 Å thick, with its lowest 50% of atoms held and Sc and Si outermost. In rev-vdW-DF2 it had the lowest surface energy of 26 endings of 9 low-index faces that aren't polar, each in its smallest cell, at chemical potentials midway between those of the film's equilibria with its two neighbouring solids. In rev-vdW-DF2's tests of this slab with Cl, CO and an adatom, a finer k-mesh than the energies' moved an energy of adsorption by up to 0.01 eV (0.6%), a wider cell (where the site was the same) by 0.007 eV (0.3%), and more held layers by 0.02 eV (1.1%), where the percentages are of those energies' mean size. Its low work function can bring the program's warning of density in the vacuum, but 7.5 Å more vacuum moved the energies of HN(CH₃)₂, CH₃ and Br by at most 0.001 eV (0.1% of their binding).", "method": "Plane-wave PAW DFT in our DFT code. rev-vdW-DF2 made the structures and vibrations, from starts that learned potentials proposed, and r²SCAN+rVV10, optB88-vdW and RPBE are single points on those structures. optB88-vdW is close kin to rev-vdW-DF2, so their agreement shows little, and RPBE has no dispersion, so it binds large fragments too weakly. A star marks what is adsorbed. Each fragment is alone in its cell on a clean face, where a film that grows is crowded and rough. Energies are electronic, with no zero-point energy unless they say so. The slab is Sc32Si32, with its lowest 32 atoms held, in a cell of 1.16 nm² by 25 Å, with a dipole correction. Its k-mesh is 2×2 shifted for structures and 3×3 for energies, which are extrapolated from a Gaussian smearing of 0.2 eV. Each energy had a search for lower electronic states. rev-vdW-DF2's also tested for a magnet, and the other methods have spin only where it found one. Wavenumbers are with the slab held still, so by the reduced mass the stretch of a bond to one of its atoms is too low, by up to about half where that atom is much the lighter. Reactants and products are each at their lowest found, and apart, from runs that aren't among those timed here. Atoms count as bonded within 1.22 times the sum of their covalent radii plus 0.1 Å, and hollows of different stacking aren't told apart.", "search": "The learned potential PET-MAD began 18 scans and 40 guesses with the bonds half made, and refined the lowest, which it also tried at 24 other places. Another learned potential climbed from 32 copies of the lowest tops. DFT tried 4 of the lowest paths, and a lower one may exist. Moves between sites and conformers are taken to be faster than the step. One calculator jumped between all these structures, which is the likely cause of any warning on its trajectory's energy.", "known_errors": ["Against 15 barriers of small molecules on Ru, Rh, Ir and NiAl, derived from measurements (three are those of functionals that match molecular beams, one of them RPBE), the mean absolute error was 0.41 eV (46% of the mean size) in rev-vdW-DF2, 0.50 (55%) in r²SCAN+rVV10, 0.35 (39%) in optB88-vdW and 0.16 (18%) in RPBE. On average rev-vdW-DF2 put the 7 from the gas 0.56 eV (77%) too low, the 5 splittings on the surface 0.29 eV (31%) too low and the 3 recombinations 0.28 eV (22%) too high. In rev-vdW-DF2, 29 differences between them of over 0.2 eV (0.87 on average) were 58% off, and 86% had the right sign. So rev-vdW-DF2 missed our pass mark (0.2 eV and 25%, with differences under 50% off and 85% right in sign). RPBE met it. Trends between faces are barely tested. No measured case had a halogen, a precursor or a large ligand, or was on Mo or a silicide.", "A random 162 steps were searched again on PET-MAD alone, about three times as hard and from another seed. In rev-vdW-DF2 its top was over 0.1 eV lower (about 14% of a typical barrier) in 24, and that much higher in 11. Only 10 of the lower ones were converged saddles that lead to the products, and those were at most 0.5 eV lower.", "As a test of the program alone, VASP made r²SCAN+rVV10 single points on the same structures for 1099 steps of smaller fragments without spin. Its barriers differed from our DFT code's by a mean 0.004 eV (0.6% of their mean size), and by at most 0.03."], "outcome": "The top is a saddle that was converged on DFT's forces, with a negative curvature along its mode. DFT relaxations from its two sides gave the structures before and after it. Those could stop at 0.05 eV/Å, so either may be a shelf and no true minimum.", "top_above_the_reactants_eV": {"rev-vdW-DF2": 1.08, "r²SCAN+rVV10": 1.2, "optB88-vdW": 1.2, "RPBE": 1.35, "range": "0.27 eV, 22% of their mean size (0.12 eV without RPBE)"}, "reaction_energy_eV": {"rev-vdW-DF2": -0.01, "r²SCAN+rVV10": 0.04, "optB88-vdW": 0.06, "RPBE": 0.23, "range": "0.24 eV, of values near zero (0.07 eV without RPBE)", "signs": "too near zero to tell"}, "rates": {"about": "By transition-state theory, at kT/h over the highest in free energy of the top and the two sides, with no tunnelling, diffusion or count of equivalent paths. Where two fragments meet, a constant is per site, and is to be multiplied by both coverages. The adsorbate's atoms vibrate harmonically on a rigid slab, with imaginary modes and those under 50 cm⁻¹ raised to that, which understates the entropy of what is loosely bound.", "°C": [200, 300, 400], "forward": {"rev-vdW-DF2_zero_point_change_to_the_top_eV": -0.14, "rev-vdW-DF2_prefactor_over_the_top_at_300_°C_per_s": "2.7e+12", "log10_rate_constant_per_s": {"rev-vdW-DF2": [2.5, 4.2, 5.5], "r²SCAN+rVV10": [1.1, 3.1, 4.5], "optB88-vdW": [1.1, 3.1, 4.5], "RPBE": [-0.5, 1.8, 3.4], "range": [3.0, 2.4, 2.1], "range_without_RPBE": [1.4, 1.1, 1.0]}}, "backward": {"rev-vdW-DF2_zero_point_change_to_the_top_eV": -0.02, "rev-vdW-DF2_prefactor_over_the_top_at_300_°C_per_s": "1.2e+13", "log10_rate_constant_per_s": {"rev-vdW-DF2": [1.7, 3.7, 5.2], "r²SCAN+rVV10": [0.8, 3.0, 4.6], "optB88-vdW": [1.1, 3.2, 4.7], "RPBE": [1.3, 3.4, 4.9], "range": [0.9, 0.7, 0.6], "range_without_RPBE": [0.9, 0.7, 0.6]}}}, "in_rev-vdW-DF2": {"apart": {"CH2CCHC(CH2)O*": "C to 1 Sc (×3); C to 2 Sc (×2); O to 1 Sc", "CH2C(O)CHCCH*": "C to 2 Sc and 1 Si (×2); C to 2 Sc; C to 1 Sc (×2); O to 1 Sc", "H*": "H to 2 Sc"}, "along_the_path": {"before": {"eV_against_the_top_on_the_structures_mesh": -0.59, "parting_C1–H3_Å": 1.1, "bonded": "C to 2 Sc; C to 2 Sc and 1 Si; C to 1 Sc (×3); O to 1 Sc"}, "top": {"eV_against_the_top_on_the_structures_mesh": 0.0, "parting_C1–H3_Å": 1.57, "bonded": "C to 2 Sc and 1 Si (×2); H to 1 Sc; C to 1 Sc (×3); O to 1 Sc"}, "after": {"eV_against_the_top_on_the_structures_mesh": -0.81, "parting_C1–H3_Å": 2.66, "bonded": "C to 2 Sc and 1 Si (×2); H to 2 Sc; C to 1 Sc (×3); O to 1 Sc"}}, "at_the_top": {"bonds_to_the_slab_Å": {"C1–Si(s)": [2.11], "C1–Sc(s)": [2.37, 2.42], "H3–Sc(s)": [1.93], "C4–Si(s)": [1.98], "C4–Sc(s)": [2.37, 2.43], "C5–Sc(s)": [2.73], "C7–Sc(s)": [2.56], "C8–Sc(s)": [2.44], "O11–Sc(s)": [1.98]}, "own_bonds_Å": {"C1–C4": 1.43, "C4–C5": 1.46, "C5–C7": 1.43, "C7–C8": 1.41, "C7–O11": 1.34}, "bader_charge_e": -2.99, "bader_charges_e": {"C1": -0.7, "C4": -0.86, "C5": -0.23, "C7": 0.55, "C8": -0.29, "O11": -1.2}, "work_function_eV": {"clean": 2.93, "with_it": 3.52}, "d_band_centre_of_the_bonded_atoms_when_clean_eV": 1.38, "largest_move_of_a_slab_atom_Å": 0.25, "wavenumbers_cm-1": "953i 113 135 194 232 274 319 335 377 437 449 521 561 588 626 645 674 743 886 944 965 1035 1075 1190 1258 1297 1365 1403 1440 2945 2982 2992 3107", "structure_Å": "C1 0.00 0.00 1.29; H2 0.44 0.20 2.28; H3 -0.54 1.47 1.39; C4 -0.97 -1.04 1.12; C5 -2.13 -1.26 1.97; H6 -2.46 -0.45 2.64; C7 -2.72 -2.55 2.19; C8 -4.09 -2.68 2.52; H9 -4.46 -3.64 2.85; H10 -4.58 -1.79 2.94; O11 -2.00 -3.63 1.88; Si(s) 0.98 0.90 -0.34; Sc(s) -1.80 0.91 0.05; Sc(s) 1.09 -1.78 0.05; Si(s) -1.51 -1.75 -0.64; Sc(s) -4.18 -1.78 0.24; Sc(s) -1.39 -4.42 0.17"}}, "run_times": ["a search for a fragment's poses with the learned potential PET-MAD (75 atoms): 672 s on 16 vCPUs (Intel Xeon).", "a search for a step's saddles with the learned potential PET-MAD (75 atoms): 851 s on 16 vCPUs (AMD EPYC).", "rev-vdW-DF2 search for a saddle and its ends in our DFT code, with the learned potential PET-MAD choosing the steps, 2 runs (75 atoms): 465 to 853 s each on 16 vCPUs (AMD EPYC, Intel Xeon).", "rev-vdW-DF2 relaxation of a slab in our DFT code (64 atoms): 66 s on 16 vCPUs (Intel Xeon).", "rev-vdW-DF2 single point on a slab in our DFT code, with a search for lower electronic states, 3 runs (64 to 75 atoms): 26 to 284 s each on 16 vCPUs (AMD EPYC, Intel Xeon).", "r²SCAN+rVV10 single point on a slab in our DFT code, with a search for lower electronic states, 2 runs (64 to 75 atoms): 99 to 227 s each on 16 vCPUs (AMD EPYC, Intel Xeon).", "optB88-vdW single point on a slab in our DFT code, with a search for lower electronic states, 2 runs (64 to 75 atoms): 34 to 46 s each on 16 vCPUs (AMD EPYC).", "RPBE single point on a slab in our DFT code, with a search for lower electronic states, 2 runs (64 to 75 atoms): 44 to 48 s each on 16 vCPUs (AMD EPYC, Intel Xeon).", "searches for saddles and their ends with a learned potential, and not DFT (75 atoms): 20 s on one shared H100.", "rev-vdW-DF2 force constants of an adsorbate by finite differences in our DFT code, 2 runs (75 atoms): 807 to 1,043 s each on 16 vCPUs (Intel Xeon)."]}